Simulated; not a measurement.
{"formula": "HgAsP", "space_group": "P3m1", "property": "second-order optical susceptibility", "method": {"name": "r²SCAN perturbation theory to third order, for the electrons at low frequency with the ions held, on the structure from r²SCAN+rVV10", "program": "The DFT code, with our own scripts for the figures over directions", "known_error": "In our tests on CdTe, ZnGeP₂, GaAs and ZnO, whose gaps in r²SCAN are under 1.5 eV, the largest entries were 1.2, 1.2, 1.35 and 3.2 times those measured with infrared light (ZnO's by Zu et al., arXiv:2304.14532), and a smaller entry was far rougher."}, "notes": ["The response has local fields but no excitons, and keeps r²SCAN's own gap, which is about 0.7 eV on its k-mesh, though a mesh can miss the band edges.", "d is half of χ⁽²⁾, in Voigt's notation with x along a and z along c. Symmetry, and Kleinman's at low frequency, gives the entries that aren't listed, and all change sign in the inverted crystal.", "A powder's d is Kurtz and Perry's root mean square over orientations, which ignores phase matching. The largest d is a size, without its sign.", "The tests that give the known error had no compound of Hg.", "The values leave out spin–orbit coupling.", "The remaining notes are on the crystal's structure and ground state.", "Without spin–orbit coupling, a narrow gap in r²SCAN+rVV10 of a compound of Sb, Te, Hg or Tl can be too wide as well as too narrow."], "values": {"powder_d_pm_per_V": 43.8, "largest_d_with_pump_and_harmonic_polarised_alike_pm_per_V": 68.1, "light_polarised_for_that_d": "along c", "d_pm_per_V": {"d33": -68.1, "d22": 38.6, "d31": 30.2}, "refractive_indices_for_light_polarised": {"across c": 3.893, "along c": 3.261}, "miller_ratio_pm_per_V": 0.022}, "structure": {"cell": {"a": 3.414, "c": 7.417}, "sites": [["Hg", "1a", 0, 0, 0], ["As", "1b", "1/3", "2/3", 0.4239], ["P", "1c", "2/3", "1/3", 0.6001]], "relaxed_in": "r²SCAN+rVV10", "starting_structure": "a calculated one from the Alexandria database"}, "ground_state": {"method": "r²SCAN+rVV10", "program": "dft", "energy_above_hull_meV_per_atom": 66, "magnetic_order": "none"}, "notes_on_the_results": {"notes": ["Miller's ratio is the powder's d over the cube of the mean linear susceptibility. The run bounds its own numerical error at 0.29 pm/V in an entry of d."]}, "run_times": {"this_property": ["r²SCAN DFPT Raman tensors and χ⁽²⁾ with their ground state (3 atoms, 147 k-points, 864-point k-mesh for the density and further k-points of its own for the field's response): 2.3 min on 16 vCPUs (Intel Xeon)."]}}